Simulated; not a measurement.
{"formula": "Tl3Ca2USe6", "space_group": "C2/m", "property": "magnetic ground state among collinear orders", "method": {"name": "r²SCAN+rVV10", "program": "dft", "known_error": "On compounds of Ce, Yb and the actinides in our tests, it told rightly whether a magnet has a net moment or is an antiferromagnet in 29 of 41, and gave moments to 30 of 43 that have no magnetic order. Its competing phases and elements may have used any of our builds. Put on one zero, their energies agreed within 0.13 meV per atom in nine of ten, but about one magnetic run in fifty ended in another state."}, "notes": ["The moments are spins alone, and a site's is that within a sphere whose radius is about 0.4 of its atom's shortest bond.", "A label such as Se1 counts that element's sites, in the structure's order.", "The values with spin–orbit coupling rest on a further run, with no atom moved and the spins started along c. All the others leave it out. A small change in an actinide's spin doesn't show that the coupling matters little.", "A partly filled 5f shell has several states in r²SCAN, and a calculation can end in one that is up to 0.1 eV per atom above the lowest, with another gap and another ranking of the magnetic orders.", "The moments on uranium are the spins alone, without the orbital moment, which opposes the spin and is usually as large or larger. The real moments on uranium, and their order, may be quite different, or they may vanish.", "r²SCAN puts the filled 5f levels of uranium too high and the empty ones too low, so the real gap may be much wider than r²SCAN's."], "caution": "Some of these results are doubtful; see the notes after them.", "structure": {"cell": {"a": 7.263, "b": 12.533, "c": 7.982, "beta": 107.42}, "sites": [["Tl", "2a", 0, 0, 0], ["Tl", "4g", 0, 0.3295, 0], ["Ca", "4h", 0, 0.1659, 0.5], ["U", "2d", 0, 0.5, 0.5], ["Se", "4i", 0.2587, 0, 0.7132], ["Se", "8j", 0.2251, 0.3437, 0.7057]], "relaxed_in": "r²SCAN+rVV10", "starting_structure": "a calculated one from the Alexandria database"}, "values": {"magnetic_order": "antiferromagnetic", "kind_of_order_is_decided_in_this_method": true, "net_moment_μB_per_formula_unit": 0.0, "site_moments_μB": {"U": [1.37, -1.37], "Se1": [0.05, -0.05], "Se2": [0.05, -0.05]}, "with_spin_orbit": {"sizes_of_spin_moments_μB": {"U": 1.24}}, "without_it_on_the_same_k_points": {"sizes_of_spin_moments_μB": {"U": 1.37}}, "list_of_orders": [{"order": "the ground state's order (spins opposed in half of the U–U pairs at 7.24 Å, all at 7.26 Å and none at 7.98 Å)", "energy_meV_per_magnetic_atom": -7.2}, {"order": "spins opposed in none of the U–U pairs at 7.24 Å, none at 7.26 Å and all at 7.98 Å", "energy_meV_per_magnetic_atom": -7.0}, {"order": "spins opposed in all of the U–U pairs at 7.24 Å, none at 7.26 Å and all at 7.98 Å", "energy_meV_per_magnetic_atom": -4.8}, {"order": "spins opposed in all of the U–U pairs at 7.24 Å, none at 7.26 Å and none at 7.98 Å", "energy_meV_per_magnetic_atom": -3.1}, {"order": "parallel spins", "energy_meV_per_magnetic_atom": 0}]}, "ground_state": {"method": "r²SCAN+rVV10", "program": "dft", "energy_above_hull_meV_per_atom": 0}, "notes_on_the_results": {"notes": ["By their coarse meshes of k-points, the list's energies can be several meV off.", "Spins are opposed in half of the U–U pairs at 7.24 Å and in all at 7.26 Å. The spins form alternating (110) layers, 6.1 Å apart. With its spins parallel, the net moment is 1.00 μB per formula unit, which counts the spin outside the spheres too.", "This is the lowest state found from seven collinear starts. The list's distances and energies, per U, are from rougher runs with fewer k-points, on the structure relaxed from parallel spins. With the full k-points, and relaxed only where that promised a gain, this state lies 5.0 meV per U below parallel spins. Relaxing this order promised next to no gain, so its structure is the one to which the parallel start relaxed. The list leaves out further states, from −2.4 up."]}}